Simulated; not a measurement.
{"formula": "Al4SiC4", "space_group": "P6_3mc", "property": "point defect", "of": {"defect": "C vacancy", "site": ["C", "2b", "1/3", "2/3", 0.9836]}, "method": {"name": "HSE06 supercell at one k-point, with the atoms held where r²SCAN left them after a search in PBEsol, and corrected for its size", "program": "VASP 6.6.1, with our DFT code for the band gap and the permittivities, and pydefect 0.10.1 for the correction", "known_error": "Seven anion vacancies' levels were 0.5 eV from measured ones on average."}, "notes": ["The remaining notes are on the crystal's structure and ground state.", "The gap in r²SCAN is typically 20 to 30% too narrow, by our tests."], "caution": "Some of these results are doubtful; see the notes after them.", "structure": {"cell": {"a": 3.276, "c": 21.689}, "sites": [["Al", "2a", 0, 0, 0], ["Al", "2b", "1/3", "2/3", 0.0849], ["Al", "2b", "1/3", "2/3", 0.3035], ["Al", "2b", "1/3", "2/3", 0.8956], ["Si", "2a", 0, 0, 0.1858], ["C", "2a", 0, 0, 0.1], ["C", "2a", 0, 0, 0.3488], ["C", "2b", "1/3", "2/3", 0.2132], ["C", "2b", "1/3", "2/3", 0.9836]], "relaxed_in": "r²SCAN", "starting_structure": "a measured one from the Crystallography Open Database"}, "values": {"host_band_gap_eV": 1.94, "stable_charges": [2, 1, 0], "further_charges_may_be_stable": true, "transition_levels": [{"charges": "+2/+1", "above_valence_band_eV": 1.44, "below_conduction_band_eV": 0.5}, {"charges": "+1/0", "above_valence_band_eV": 1.58, "below_conduction_band_eV": 0.35}]}, "ground_state": {"method": "r²SCAN", "program": "our DFT code", "energy_above_hull_meV_per_atom": 51, "magnetic_order": "none"}, "notes_on_the_results": {"notes": ["Charges from +4 to 0 were calculated, in a supercell of 126 atoms whose images lie 8.7 Å apart. There, at one mean-value k-point, away from Γ, VASP relaxed twelve defect structures with PBEsol, and then, with r²SCAN, the best at each charge that the defect held. A relaxation stops, often at its first step in the second functional, once it is predicted to gain under 4 meV more in the first or 8 meV in the second, and that gain is counted. One that runs out of steps may have up to 50 meV left. The size correction (after Kumagai and Oba) uses a static permittivity of 13.6 to 16.2 by axis. Of three sites it is on the one that is lowest at a charge of +4, by 0.09 and 1.31 eV in PBEsol. Its other charges were started only there, and on another site its levels may differ. Of the four sites that C has, only three were calculated.", "VASP then ran HSE06 on three of the defect's structures and on the perfect cell, with the atoms held. Those are the states that were stable in r²SCAN or might become so, and the hybrid hasn't tested any other charge. The valence-band top is the perfect cell's highest level, moved by r²SCAN's step from its k-point to the true top, and the gap of 1.9 eV is HSE06's by our DFT code.", "As the Fermi level rises through the gap, the defect's charge seems to go from +2 to +1, then 0. (+2/+1) lies 1.44 eV above the valence-band top and 0.50 eV below the conduction-band bottom. (+1/0) lies 1.58 eV above the valence-band top and 0.35 eV below the conduction-band bottom. No negative state was found to be stable in the gap.", "Counting from the valence-band top, the study from r²SCAN's energies, in the same gap, has (+2/+1) at 1.50 eV; (+1/0) at 1.74 eV.", "At a charge of +2, its 5 nearest Al (at first 1.91 to 2.20 Å away) move by up to 0.5 Å outwards. At a charge of +1, with one unpaired electron, its 5 nearest Al (at first 1.91 to 2.20 Å away) move by up to 0.4 Å outwards and 0.1 Å inwards. At a charge of 0, its 5 nearest Al (at first 1.91 to 2.20 Å away) move by up to 0.3 Å outwards and 0.2 Å inwards.", "No run was made at a negative charge, since the search stops where PBEsol shows no level of the defect's own for more electrons, so such a state isn't ruled out. Not every starting structure settled in the search for a distortion that traps an electron at a charge of +2, so a lower state at a charge of +1 may have been missed.", "The study in r²SCAN has these doubts, which the hybrid hasn't tested. A separate search, for the crystal's doping limits, found this defect lower, with a formation energy at the valence-band top of 5.60 eV at a charge of −2, though perhaps on another site. So a stable charge or a level may be missing or wrong here.", "The charge +1 is stable by only 0.07 eV, which is within this method's error, so it may not be stable at all.", "The remaining notes are on the crystal's structure and ground state.", "Learned potentials relaxed some other structures of this formula and put them higher, and DFT didn't calculate them, so one may still be lower."]}, "run_times": {"this_property": ["Our DFT code, r²SCAN single point (18 atoms, 98 k-points): 9 s on 4 vCPUs (Intel Xeon).", "Our DFT code, HSE06 single point (18 atoms, 128 k-points): 42 s on 16 vCPUs (AMD EPYC).", "Our DFT code, r²SCAN single point with band energies (18 atoms, 162 k-points, bands at 4 k-points): 12 s on 4 vCPUs (AMD EPYC).", "Our DFT code, r²SCAN DFPT Γ-point phonons, permittivity and Born charges with their ground state (18 atoms, 128 k-points, further k-points of its own for the field's response): 30 s on 16 vCPUs (AMD EPYC).", "pydefect, finite-size charge corrections, 19 runs: 2 to 7 s each on 4 vCPUs, summing to 65 s.", "Its runs, timed or not, include those on the perfect crystal, and the semilocal search for the defect's structures."]}}